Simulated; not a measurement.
{"formula": "ZrTa2Tc3", "space_group": "P4/mmm", "property": "Bader charges", "method": {"name": "r²SCAN, with Bader's analysis of the density", "program": "our DFT code", "known_error": "In our tests on over 100 crystals, our DFT code's and VASP's mean charges of an element differed by 0.01 e in the median, and by about 0.3 e at most, in perchlorates, where our DFT code's match a calculation with all the electrons."}, "notes": ["Sites are numbered by element in the order of the structure's list, and are given only where an element's atoms differ by 0.05 e or more.", "A Bader charge is not an oxidation state: in a salt it's usually smaller, and in an alloy it also counts how the atoms share the space.", "Our own script averages the atoms' charges, and gives any maximum of the density on a bond between two like atoms of a non-metal or metalloid to those atoms.", "Electrons between the atoms, as in an electride, count as an atom's unless the density has a maximum there.", "The values leave out spin–orbit coupling."], "values": {"mean_charges_e": {"Zr": 1.36, "Ta": 1.04, "Tc": -1.15}, "charges_of_unlike_sites_e": {"Tc1": -1.01, "Tc2": -1.21}, "mean_basin_volumes_Å3": {"Zr": 13.2, "Ta": 14.0, "Tc": 19.2}}, "structure": {"cell": {"a": 3.197, "c": 9.657}, "sites": [["Zr", "1a", 0, 0, 0], ["Ta", "2g", 0, 0, 0.335], ["Tc", "1d", 0.5, 0.5, 0.5], ["Tc", "2h", 0.5, 0.5, 0.1766]], "relaxed_in": "r²SCAN", "starting_structure": "a calculated one from the Open Quantum Materials Database"}, "ground_state": {"method": "r²SCAN", "program": "our DFT code", "energy_above_hull_meV_per_atom": 0, "magnetic_order": "none"}, "run_times": {"this_property": ["Our DFT code, r²SCAN single point with Bader charges (6 atoms, 864 k-points): 30 s on 4 vCPUs (Intel Xeon)."]}}